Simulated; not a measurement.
{"material": "amorphous Hf₅₈Y₃₃Si₉ oxynitride with 22% N", "nominal_atomic_percent": {"Hf": 21.86, "N": 13.71, "O": 48.6, "Si": 3.39, "Y": 12.44}, "how_its_cells_were_made": "The learned potential PET-MAD-S 1.6 cooled 6 melts of about 100 atoms (starting temperature 4300 to 4500 K) at 95 to 99 K/ps, with its pressure corrected to DFT's, to 45% of their starting temperature, and then to 300 K in a few ps. VASP, in r²SCAN+rVV10 without spin, then relaxed each glass's atoms and volume at 0 K. Springs kept the hot anions from pairing. So fast a quench leaves more disorder than a real glass has, and the composition may really crystallise or unmix.", "cell": "Number 6 of 6. One cell's values scatter about the glass's.", "atoms_in_the_cell": {"Hf": 23, "N": 14, "O": 49, "Si": 3, "Y": 12}, "structure": {"method": "A learned potential's quench, last relaxed in r²SCAN+rVV10 by our DFT code.", "cubic_cell_side_angstrom": 11.003, "positions_angstrom": {"Hf": [[2.76, 6.87, 4.06], [10.04, 6.88, 9.82], [4.97, 8.39, 5.76], [7.31, 2.34, 4.03], [7.31, 10.19, 5.06], [5.18, 0.8, 7.04], [1.82, 9.75, 5.28], [2.42, 9.93, 8.2], [1.5, 0.87, 2.78], [8.93, 9.86, 9.97], [4.35, 1.69, 1.39], [8.97, 2.19, 1.42], [6.97, 7.48, 0.25], [9.86, 6.17, 2.26], [5.27, 10.43, 10.32], [4.49, 5.35, 6.69], [6.78, 4.42, 1.0], [7.55, 7.26, 7.53], [4.5, 4.05, 3.87], [1.24, 4.09, 4.46], [4.15, 6.04, 1.48], [4.43, 9.42, 2.38], [8.08, 1.65, 9.5]], "N": [[0.63, 9.45, 7.02], [6.61, 1.19, 5.58], [7.98, 6.16, 1.44], [0.46, 10.62, 4.12], [9.03, 6.16, 4.21], [8.67, 3.35, 5.25], [2.92, 0.29, 6.27], [9.36, 0.62, 0.03], [7.65, 2.9, 10.96], [7.33, 8.09, 5.75], [2.91, 5.0, 2.91], [9.17, 8.55, 8.16], [8.65, 1.0, 3.26], [4.68, 6.54, 4.81]], "O": [[7.91, 3.6, 2.48], [3.36, 0.19, 2.74], [5.39, 2.46, 3.05], [2.96, 7.67, 2.11], [4.75, 3.65, 0.71], [6.37, 1.86, 8.31], [9.87, 0.11, 8.48], [3.82, 9.28, 0.29], [8.38, 9.12, 3.6], [4.29, 10.57, 8.56], [10.79, 5.86, 0.36], [0.02, 5.92, 8.43], [9.24, 10.33, 6.01], [2.5, 5.35, 5.62], [10.54, 8.65, 10.63], [8.09, 6.64, 9.64], [7.16, 10.78, 9.61], [5.69, 5.18, 2.67], [1.67, 10.65, 9.83], [5.59, 5.94, 10.92], [10.74, 2.86, 0.99], [3.39, 8.9, 4.26], [0.5, 2.36, 3.73], [10.83, 4.85, 5.83], [5.59, 7.75, 1.81], [5.87, 9.98, 6.62], [5.51, 10.92, 1.35], [2.95, 5.7, 10.94], [5.54, 4.51, 8.22], [2.21, 8.12, 9.21], [8.1, 9.09, 0.64], [2.34, 2.18, 1.32], [0.73, 10.77, 1.34], [0.31, 4.92, 2.92], [2.97, 2.74, 4.75], [3.2, 8.45, 6.81], [9.16, 2.89, 8.31], [3.09, 5.57, 8.13], [5.43, 7.05, 7.44], [5.9, 8.47, 9.78], [1.14, 7.64, 5.04], [5.62, 4.02, 5.53], [10.55, 7.99, 2.57], [1.5, 3.18, 9.65], [4.41, 1.38, 10.43], [1.06, 2.48, 6.41], [3.71, 2.55, 7.3], [8.37, 5.53, 6.8], [5.78, 9.36, 3.96]], "Si": [[9.2, 4.96, 5.4], [10.03, 9.85, 7.41], [2.63, 1.96, 6.2]], "Y": [[0.61, 1.31, 10.62], [10.15, 1.31, 5.08], [1.53, 6.93, 7.21], [9.91, 8.19, 4.8], [0.12, 3.78, 8.01], [6.91, 7.05, 3.61], [9.6, 10.01, 2.08], [3.97, 3.46, 9.48], [1.65, 8.91, 0.3], [4.18, 7.07, 9.42], [1.39, 4.34, 0.92], [7.22, 3.48, 7.09]]}}, "density": {"method": "The volume that VASP's r²SCAN+rVV10 gave after the learned potential's quench.", "known_error": "It was 4% from the measured density (root mean square) in 45 oxide glasses and dense films.", "g_per_cm3": 7.77}, "thermal_conductivity": {"method": "Calculated by the harmonic theory of Allen and Feldman, in r²SCAN+rVV10 without spin, by our plane-wave PAW DFT code. That relaxed the cell's atoms again at its volume, to 0.003 eV/Å, and found its force constants by perturbation theory, at 500 eV and Γ. They were interpolated to 4×4×4 wavevectors, with the long-ranged forces of the Born charges. A mode's diffusivity sums its couplings to the others by the heat flux, and we gave that sum's delta function a Gaussian's standard deviation of 1.1 meV, which is four spacings of the lower half of the modes. The modes have Bose–Einstein statistics, and the structure is frozen at every temperature. Anharmonicity, the long free paths of sound waves, any electrons' heat and a film's interfaces are left out.", "known_error": "It usually reads low, and it failed its check on films. For about 55 bulk oxide glasses at room temperature, it gave a median 0.8 of the measured value, and 0.65 to 1.1 for eight in ten. About a quarter of those were measured as diffusivities, which we multiplied by our own heat capacities. For 19 oxide and nitride films the median was 0.8 too, but that range was 0.5 to 1.6, and it predicted the changes between one laboratory's films no better than assuming none. In–Zn and In–Ga–Zn oxides read 0.45 to 0.75, and no oxide of Hf or Zr could be checked. Other temperatures are nearly unchecked, and the cold values can be much lower still, as Si₃N₄'s was at 100 K.", "cautions": ["Some of these results are doubtful; see the notes after them."], "at_300_k_w_per_m_k": 0.821, "along_x_y_and_z_at_300_k_w_per_m_k": [0.802, 0.814, 0.846], "by_temperature_w_per_m_k": {"100 K": 0.418, "150 K": 0.57, "200 K": 0.682, "250 K": 0.763, "300 K": 0.821, "400 K": 0.892, "500 K": 0.932, "600 K": 0.955}, "notes_on_the_results": {"cautions": ["In this cell, some interpolated modes away from Γ are imaginary, and are left out."]}}, "dielectric_response": {"method": "Perturbation theory in r²SCAN+rVV10 by our DFT code, on a shifted 2×2×2 mesh, with the ions' part from the harmonic modes at Γ. One soft mode can dominate that part in a cell.", "known_error": "These weren't themselves checked against measurements. In 356 oxide cells both constants were a median 2% above those of a method in VASP, whose static constant erred by about 25% against measured oxides. That one was 1.6 to 1.8 times too high for five of nine films with much La or Zr, and only 0.4 to 0.6 of the four highest measured constants, those of Nb₂O₅, SrTa₂O₆, LaLuO₃ and a bismuth borate.", "electronic_dielectric_constant": 4.65, "static_dielectric_constant": 21.6, "mean_born_charges_e": {"Hf": 4.69, "N": -2.99, "O": -2.51, "Si": 3.39, "Y": 3.92}}, "run_times": ["r²SCAN+rVV10 relaxation, perturbation theory with a field and Allen–Feldman sums in our DFT code (101 atoms): 829 s on 16 vCPUs (AMD EPYC)."]}